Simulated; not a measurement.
{"title": "Selective deposition: binding and first reactions of Mo(C₆H₆)₂ [bis(benzene)molybdenum] on bare C54-TiSi₂(001)", "notation": "A star marks what is bound to the surface. C₆H₆ is benzene.", "series": [{"series": "Selective deposition: Mo(C₆H₆)₂ [bis(benzene)molybdenum] on each surface", "what_changes": "the surface"}, {"series": "Selective deposition: each precursor on bare C54-TiSi₂(001)", "what_changes": "the precursor"}], "method": {"slab": "The slab was cut from the bulk crystal, with 4 atomic layers. The lowest 2 are held at the bulk's places. For this record DFT relaxed all but the 48 held atoms of the slab's 96 (Ti₃₂Si₆₄), in a periodic cell of 12.55 by 12.62 Å at 98° (1.57 nm²) that is 27.5 Å high.", "dft": "Plane-wave PAW DFT, with a cutoff of 510 eV (around which the plane waves fade out), a 3×3 mesh of k-points centred on Γ, Gaussian smearing of 0.2 eV and a dipole correction. Each gas is one molecule in a box, at the same cutoff. Structures were converged on r²SCAN+rVV10's own forces, to 0.03 eV/Å unless a doubt says otherwise, by our optimiser, in which a learned potential only chooses the next point. Each energy is then a single point with a search for lower electronic states, magnetic ones included. The values in optB88-vdW, rev-vdW-DF2 and RPBE are such single points on r²SCAN+rVV10's structures, and not those methods' own minima or saddles. RPBE has no dispersion term, so can put a state that dispersion binds, as it does a large adsorbed molecule, far too high.", "search_for_poses": "Poses of the whole molecule were proposed by the learned potential PET-MAD-S 1.6.0 and another learned potential, from 240 starts and by brief heating. DFT relaxed 7 of the lowest. The bound state is the lowest that stayed whole, of those and of the reactions' own starts, and a lower one may exist.", "search_for_reactions": "The sorts of reaction were chosen by rule, from the molecule's groups and the face's sites. Each was searched with the potential PET-MAD (PET-MAD-S 1.6, learned from r²SCAN without spin), with D3(BJ) added, from many docked starts at a few sites of each kind and from the lowest poses, by climbing from half-made bonds and by driving them. DFT followed the likeliest paths of the likeliest sorts, going by their tops and by how firmly their products are held. A product is its own path's, and a lower one may lie at another site. A saddle has a negative curvature in DFT, and was followed down on both sides. No barrier was searched for between the gas, the bound state and a path's own start. A lower path, or another reaction altogether, may exist.", "warnings": "The optimiser's points go through the program's interface for dynamics, which can warn of a trajectory's energy whenever the search jumps to an unrelated structure. A real change of electronic state at a given structure shows against its single point, and is then listed as a doubt.", "states": "All of these are r²SCAN+rVV10's, unless a key names another method. An atom's number is its place in the cell, and a bonded neighbour is any atom within about 1.3 times the sum of the covalent radii, which at a saddle can be a mere contact. Energies count from the surface before the step, with any arriving gas far away. An imaginary wavenumber is from DFT's curvature along a direction that the optimiser's model gave, so its size is a lower limit. Where a molecule has no bound empty level, its LUMO is a state of its box. A d band's centre is taken from 10 eV below the Fermi level to 5 eV above. The dipole is the whole cell's, and is positive where its positive end is on top. Lists of vibrations hold the other atoms still, and so can give a smaller imaginary one. Positions are those of the molecule and the atoms that hold it, with the vacuum along +z."}, "known_errors": ["This method's transition states missed our check against measurements: r²SCAN+rVV10 put 18 of 19, mostly of small molecules on silicon and metals, lower against the gas than experiments do, and was off by 0.38 eV on average (76% of their mean size, or 3.7 decades in a rate at 250 °C), and rev-vdW-DF2 by 0.30 eV (59%). A second check judged r²SCAN+rVV10's mean errors by pass marks that we fixed beforehand. Its measurements are mostly of small molecules, and its desorptions mostly of weakly bound ones, near 200 K. The 55 free-energy barriers to desorption from metals were 22% off, mostly too high, which passes, but is no better than guessing one value for all (rev-vdW-DF2 was 30% off, mostly too low, and misses). Without Au and Ag r²SCAN+rVV10's error is 32%, which would miss. The 31 on bare oxides and graphite were 18% off, which passes (rev-vdW-DF2 was 29% off, and misses). The 20 prefactors of desorption were 1.5 decades off, mostly too high, which only just passes, but is no better than guessing one value for all. The 16 free-energy barriers to a first reaction on metals were 26% off, mostly too low, which misses (rev-vdW-DF2 was 26% off, mostly too low, and misses). The 14 free-energy barriers to a layer's decomposition on metals were 51% off, mostly too high, which misses, and is no better than guessing one value for all (rev-vdW-DF2 was 50% off, and misses). The worst was four times too high, in a perfect layer that left its fragments no free site, and 3 more layers gave no value. The 10 chances that a precursor reacts at a collision were 4.2 decades off, too high in 8, which misses, and is no better than guessing one value for all (rev-vdW-DF2 was 4.0 decades off, too high in 8, and misses). About half of those references are our estimates from the dose that saturates a face, whereas the calculation is for its best site. The 12 chances that H₂ or CH₄ reacts at a collision with a metal were 1.6 decades off, too high in 12, which passes (rev-vdW-DF2 was 1.0 decades off, too high in 10, and passes). The 43 full layers' densities were 27% off, which misses. On metals the outcome was right for 42 of 43 molecules that react on heating, and 18 of 27 that leave whole, which misses. Another 5 of its slowest cases hadn't ended. No rate was checked for a precursor of Mo, Ru or Hf, on a native oxide, or for any precursor on a layer.", "In r²SCAN+rVV10, 39 bound states moved by 0.02 eV on average (1% of the binding), and by 0.2 eV at most. The tops of 34 fastest reactions moved by 0.11 eV (11% of the barrier): four were lower by 0.1 to 0.5 eV, and three were higher, the worst by 0.8 and 1.2 eV. Once a slower reaction's top fell by 0.5 eV, which made it the fastest. Both searches share their potentials and their rules for sites, so they can miss the same path.", "Outside the rates, energies are electronic ones, extrapolated to no smearing, with no zero-point, thermal or entropy terms and no spin–orbit coupling. They hold for this slab and coverage, and the slab's size wasn't varied for this case.", "The face is one ideal slab, without steps, defects or impurities other than any that its description names, and it carries one such molecule in each cell.", "These are calculated steps on ideal slabs, and no forecast of whether or where a film grows, even where the methods agree. A rule that we built on such steps called 22 of 50 published cases of selective deposition rightly (44%), where always saying “no selectivity” gets 25.", "The TiSi₂(001) slab isn't in its lowest form. The values here count from the slab as it was prepared, unless they say otherwise. We didn't test whether a state has taken a lower form."], "doubts": ["Some of these results are doubtful; see the notes after them."], "binding": {"value": {"quantity": "adsorption energy, which is negative where it binds. With its sign turned it's the barrier to desorption, if none lies in the way of adsorption", "eV": {"r²SCAN+rVV10": -0.94, "optB88-vdW": -0.96, "rev-vdW-DF2": -0.87, "RPBE": 0.23}, "agreement": "The slab's 3 methods with dispersion agree on the sign, and span 0.09 eV, or 10% of r²SCAN+rVV10's value. RPBE, without dispersion, has the opposite sign to r²SCAN+rVV10."}, "relaxed_poses_above_the_lowest_in_r²SCAN+rVV10_eV": "0.00 (not taken as whole), 0.34 (not taken as whole), 0.44 (not taken as whole), 0.57, 1.49, 1.49, 1.49. These are the relaxations' own energies, before any search for a lower magnetic state.", "held_by": "1 bond between its C and the face's Ti", "shortest_distances_Å": {"its C to the face's Ti": 2.67}, "states": {"the surface alone": {"bonded_neighbours_Å": {"Ti74": "8 Si at 2.51 to 2.86"}, "bader_charges_e": {"Ti74": 1.23}, "work_function_eV": 3.84, "d_band_centres_from_the_fermi_level_eV": {"Ti74": 0.67}, "dipole_e_Å": 0.05}, "the free molecule": {"bonded_neighbours_Å": {"Mo97": "12 C at 2.28 to 2.28", "C110": "H116 1.08, C115 1.42, C111 1.42, Mo97 2.28", "C115": "H121 1.08, C114 1.42, C110 1.42, Mo97 2.28"}, "bader_charges_e": {"Mo97": 1.01, "C110": -0.11, "C115": -0.11}, "homo_lumo_gap_eV": {"r²SCAN+rVV10": 1.88}}, "the bound molecule": {"bonded_neighbours_Å": {"Ti74": "8 Si at 2.57 to 2.91, C115 2.67", "Mo97": "12 C at 2.25 to 2.29", "C110": "H116 1.08, C111 1.42, C115 1.43, Mo97 2.26", "C115": "H121 1.09, C110 1.43, C114 1.43, Mo97 2.26, Ti74 2.67"}, "bader_charges_e": {"Ti74": 1.28, "Mo97": 1.05, "C110": -0.14, "C115": -0.26, "sum over the atoms from the gas": 0.0}, "work_function_eV": 3.09, "dipole_e_Å": 0.69}}, "vibrations": {"method": "r²SCAN+rVV10, harmonic, with imaginary wavenumbers written as negative", "moving_atoms": "C12H12Mo", "zero_point_energy_less_the_reactants_eV": 0.0, "wavenumbers_per_cm": [3177, 3173, 3170, 3167, 3163, 3161, 3159, 3158, 3155, 3152, 3137, 3111, 1521, 1519, 1468, 1466, 1459, 1456, 1436, 1432, 1405, 1385, 1349, 1334, 1159, 1154, 1152, 1145, 1128, 1124, 1023, 1017, 1012, 1011, 999, 996, 981, 963, 934, 922, 922, 910, 878, 874, 850, 847, 834, 822, 800, 791, 641, 635, 633, 613, 599, 590, 462, 459, 434, 430, 375, 358, 354, 347, 343, 285, 128, 128, 49, 48, 42, 30, 21, 18, 14]}, "positions_Å": "Ti74 3.97 -0.74 12.50; Mo97 3.26 -1.36 17.23; C98 2.86 -2.10 19.36; C99 2.00 -1.00 19.10; C100 2.55 0.24 18.70; C101 3.95 0.38 18.54; C102 4.81 -0.72 18.79; C103 4.26 -1.96 19.20; H104 2.44 -3.05 19.66; H105 0.93 -1.11 19.21; H106 1.89 1.07 18.48; H107 4.37 1.33 18.22; H108 5.88 -0.61 18.66; H109 4.91 -2.81 19.36; C110 4.54 -1.71 15.40; C111 3.96 -2.95 15.78; C112 2.55 -3.06 15.90; C113 1.72 -1.94 15.67; C114 2.29 -0.69 15.32; C115 3.71 -0.58 15.15; H116 5.62 -1.61 15.31; H117 4.59 -3.81 15.96; H118 2.11 -4.01 16.19; H119 0.64 -2.02 15.80; H120 1.67 0.19 15.17; H121 4.16 0.39 14.96"}, "reactions": [{"sort": "scission of one of its C–H bonds", "equation": "Mo(C₆H₆)₂ → C₁₂H₁₁Mo* + H*, by C–H scission", "reacting_bonds": {"where_the_path's_search_began": "at a C bonded to two C, one H and one Mo, over one Ti atom", "bonds_to_break": ["C103–H109"], "pairs_that_the_search_drew_together": ["H109–Ti77", "C103–Ti77"]}, "outcome": "Two saddles were found on the path. DFT relaxed another start to a lower form of the product than the path's end, and that gives the reaction energy. No way to it was joined.", "doubts": ["Some of these results are doubtful; see the notes after them."], "values": [{"quantity": "barrier, from the bound molecule to the highest saddle", "eV": {"r²SCAN+rVV10": 1.57, "optB88-vdW": 1.44, "rev-vdW-DF2": 1.46, "RPBE": 1.74}, "agreement": "The slab's 3 methods with dispersion span 0.13 eV, or 8% of r²SCAN+rVV10's value."}, {"quantity": "energy of the highest saddle, from the reactants apart", "eV": {"r²SCAN+rVV10": 0.63, "optB88-vdW": 0.47, "rev-vdW-DF2": 0.59, "RPBE": 1.97}, "agreement": "The slab's 3 methods with dispersion agree on the sign, and span 0.16 eV, or 25% of r²SCAN+rVV10's value. RPBE, without dispersion, has the same sign as r²SCAN+rVV10."}, {"quantity": "reaction energy with all the products on the surface, from the reactants apart", "eV": {"r²SCAN+rVV10": -3.2, "optB88-vdW": -3.16, "rev-vdW-DF2": -3.04, "RPBE": -1.17}, "agreement": "The slab's 3 methods with dispersion agree on the sign, and span 0.16 eV, or 5% of r²SCAN+rVV10's value. RPBE, without dispersion, has the same sign as r²SCAN+rVV10."}], "states": [{"state": "the path's start", "is": "a minimum", "energy_eV": -0.7, "lengths_Å": {"C103–H109": 1.09, "H109–Ti77": 2.92, "C103–Ti77": 3.93}, "bonded_neighbours_Å": {"Ti77": "8 Si at 2.51 to 2.86", "C103": "H109 1.09, C102 1.41, C98 1.41, Mo97 2.28", "H109": "C103 1.09"}, "bader_charges_e": {"Ti77": 1.22, "C103": -0.13, "H109": 0.03, "sum over the atoms from the gas": 0.06}, "work_function_eV": 3.12, "dipole_e_Å": 0.67}, {"state": "saddle 1", "is": "a saddle", "energy_eV": 0.63, "lengths_Å": {"C103–H109": 1.08, "H109–Ti77": 2.55, "C103–Ti77": 3.61}, "imaginary_wavenumber_per_cm": 166, "bonded_neighbours_Å": {"Ti77": "8 Si at 2.51 to 2.83", "C103": "H109 1.08, C98 1.41, C102 1.42, Mo97 2.29", "H109": "C103 1.08"}, "bader_charges_e": {"Ti77": 1.21, "C103": -0.14, "H109": 0.01, "sum over the atoms from the gas": -0.07}, "work_function_eV": 2.97, "dipole_e_Å": 0.8, "other_bonds_since_the_reactants": "Ti74–C110 and Ti74–H116 formed, and Mo97–C100 and Mo97–C101 parted"}, {"state": "intermediate 1", "is": "a minimum", "energy_eV": -2.43, "lengths_Å": {"C103–H109": 1.15, "H109–Ti77": 1.87, "C103–Ti77": 2.41}, "bonded_neighbours_Å": {"Ti77": "H109 1.87, C103 2.41, 8 Si at 2.55 to 2.92", "C103": "H109 1.15, C98 1.45, C102 1.45, Mo97 2.38, Ti77 2.41", "H109": "C103 1.15, Ti77 1.87"}, "bader_charges_e": {"Ti77": 1.33, "C103": -0.32, "H109": -0.07, "sum over the atoms from the gas": -0.28}, "work_function_eV": 3.27, "dipole_e_Å": 0.53, "other_bonds_since_the_reactants": "Ti74–C110, Ti74–H116, Si81–Mo97 and Si94–Mo97 formed, and Mo97–C99, Mo97–C100, Mo97–C101 and Mo97–C102 parted"}, {"state": "saddle 2", "is": "a saddle", "energy_eV": -2.28, "lengths_Å": {"C103–H109": 1.41, "H109–Ti77": 1.81, "C103–Ti77": 2.25}, "imaginary_wavenumber_per_cm": 728, "bonded_neighbours_Å": {"Ti77": "H109 1.81, C103 2.25, 8 Si at 2.60 to 2.93", "C103": "C98 1.43, C102 1.44, Ti77 2.25, Mo97 2.42", "H109": "Ti77 1.81"}, "bader_charges_e": {"Ti77": 1.38, "C103": -0.43, "H109": -0.17, "sum over the atoms from the gas": -0.55}, "work_function_eV": 3.36, "dipole_e_Å": 0.45, "other_bonds_since_the_reactants": "Ti74–C110, Ti74–H116, Si81–Mo97 and Si94–Mo97 formed, and Mo97–C98, Mo97–C99, Mo97–C100, Mo97–C101 and Mo97–C102 parted"}, {"state": "the path's end", "is": "a minimum", "energy_eV": -2.8, "lengths_Å": {"C103–H109": 2.41, "H109–Ti77": 1.94, "C103–Ti77": 2.34}, "bonded_neighbours_Å": {"Ti77": "H109 1.94, C103 2.34, 8 Si at 2.63 to 3.12", "C103": "C102 1.42, C98 1.42, Mo97 2.20, Ti77 2.34", "H109": "Si91 1.56, Ti77 1.94"}, "bader_charges_e": {"Ti77": 1.42, "C103": -0.44, "H109": -0.71, "sum over the atoms from the gas": -1.14}, "work_function_eV": 3.42, "dipole_e_Å": 0.4, "other_bonds_since_the_reactants": "Ti74–C110, Si81–Mo97, Si87–Si92, Si91–H109 and Si94–Mo97 formed, and Ti77–Si87, Mo97–C98, Mo97–C99, Mo97–C100, Mo97–C101 and Mo97–C102 parted"}, {"state": "the products together on the surface", "bonded_neighbours_Å": {"Ti77": "C103 2.32, 8 Si at 2.58 to 3.10", "C103": "C102 1.42, C98 1.42, Mo97 2.22, Ti77 2.32", "H109": "Si91 1.66, Ti75 1.93"}, "bader_charges_e": {"Ti77": 1.38, "C103": -0.46, "H109": -0.68}, "work_function_eV": 3.46, "dipole_e_Å": 0.36}], "vibrations_at_its_top": {"method": "r²SCAN+rVV10, harmonic, with imaginary wavenumbers written as negative", "moving_atoms": "C12H12Mo", "zero_point_energy_less_the_reactants_eV": -0.07, "wavenumbers_per_cm": [3200, 3194, 3188, 3176, 3175, 3167, 3160, 3157, 3156, 3143, 3105, 2743, 1570, 1508, 1480, 1459, 1453, 1443, 1437, 1432, 1401, 1367, 1324, 1309, 1168, 1165, 1146, 1135, 1134, 1109, 1069, 1021, 1009, 1000, 986, 980, 964, 959, 954, 935, 913, 894, 882, 872, 844, 803, 797, 786, 762, 693, 621, 616, 606, 597, 590, 584, 452, 442, 419, 390, 369, 363, 338, 240, 204, 174, 100, 98, 87, 61, 56, 36, 31, 7, -232]}, "positions_Å": {"saddle 1": "Ti74 4.03 -0.68 12.62; Ti77 5.02 3.89 12.35; Mo97 4.68 0.23 15.95; C98 6.60 1.55 15.67; C99 6.87 0.83 16.85; C100 6.23 1.27 18.06; C101 5.13 2.09 18.00; C102 4.59 2.46 16.72; C103 5.45 2.36 15.60; H104 7.23 1.43 14.80; H105 7.72 0.16 16.89; H106 6.59 0.91 19.02; H107 4.62 2.38 18.91; H108 3.70 3.07 16.65; H109 5.17 2.85 14.67; C110 3.32 -1.25 15.02; C111 4.32 -2.02 15.69; C112 4.62 -1.74 17.03; C113 3.86 -0.77 17.74; C114 2.79 -0.09 17.10; C115 2.50 -0.33 15.74; H116 2.91 -1.64 14.06; H117 4.93 -2.71 15.12; H118 5.46 -2.23 17.52; H119 4.11 -0.53 18.77; H120 2.25 0.68 17.64; H121 1.74 0.23 15.22", "the products together on the surface": "Ti74 4.03 -0.71 12.48; Ti75 9.36 5.51 12.43; Ti77 4.93 3.75 12.59; Si91 6.83 6.19 12.46; Mo97 4.45 1.49 14.43; C98 6.58 3.65 15.27; C99 7.04 4.72 16.02; C100 6.18 5.76 16.37; C101 4.85 5.69 15.99; C102 4.38 4.59 15.26; C103 5.22 3.52 14.88; H104 7.27 2.85 15.02; H105 8.09 4.76 16.32; H106 6.54 6.61 16.93; H107 4.16 6.49 16.25; H108 3.32 4.54 15.04; H109 7.86 5.66 13.64; C110 4.85 -0.60 15.31; C111 5.48 0.35 16.17; C112 4.69 1.35 16.76; C113 3.31 1.49 16.46; C114 2.70 0.58 15.56; C115 3.46 -0.51 15.05; H116 5.42 -1.44 14.91; H117 6.54 0.27 16.39; H118 5.17 2.10 17.39; H119 2.75 2.31 16.88; H120 1.65 0.66 15.31; H121 2.95 -1.30 14.49"}, "notes_on_the_results": {"doubts": ["At saddle 1 none of the step's own bonds is clearly forming or breaking: each is either well beyond a bond's length or little changed by the unstable mode, in which Mo97 moves most. So it's either a very loose saddle or that of another motion on the way, such as a group's turning. Values that rest on it are this path's, and a better path may lie lower.", "The relaxation of the arriving gas ran out of steps, with a largest force of 0.07 eV/Å."]}}], "other_sorts_that_were_searched": [{"sort": "scission of its Mo–C₆H₆ bond", "equation": "Mo(C₆H₆)₂ → Mo(C₆H₆)* + C₆H₆*", "outcome": "In DFT its product fell back, with no barrier."}], "rates": {"about": "Rates are by transition-state theory, from each named method's energies on r²SCAN+rVV10's structures, with a value for each temperature. The spread is the range of the methods' logarithms. rev-vdW-DF2 and optB88-vdW are close kin, so their agreement shows little. Gases are ideal, with their translation, rigid rotation, symmetry number and spin. Calculated vibrations are r²SCAN+rVV10's harmonic ones, of the whole molecule and of the surface's light atoms that it engages. A small imaginary one counts as real, and any under 50 cm⁻¹ is raised to that. Every site is taken to cover 0.2 nm², to match the calculated one, to ignore its neighbours and to trap each molecule that strikes it while it's empty. Desorption follows from that by detailed balance. “At once” marks a constant over kT/h, about 10¹³ s⁻¹, where this theory fails and no spread is given. A reaction's rate is how fast an unreacted site is converted for good, if that were its only reaction. A product can fall back until its by-product leaves, or until a further step uses it up, which is assumed to take a second. Only the time that a site spends unreacted is counted, so a rate can exceed that step's. An H atom that splits off an arriving molecule on a metal is assumed not to return. The rate includes the wait for a molecule, so it can't exceed the collisions, and methods that all reach that limit may still differ on the barrier. Tunnelling, other conformers and a weakly bound molecule's free gliding are left out, so the spread isn't the whole error. These are single steps on an ideal face, and not rates of growth.", "celsius": [150, 250, 350, 450], "gas_pressure_Pa": 10, "log10_collisions_with_a_site_per_second": [4.2, 4.2, 4.1, 4.1], "the_whole_molecule": {"vibrations": "calculated", "entropy_of_adsorption_J_per_mol_K_at_250_C_and_1_bar": -156, "desorption": {"log10_prefactor_per_second_at_250_C": 16.1, "arrhenius_activation_energy_eV_at_250_C": {"r²SCAN+rVV10": 0.83, "rev-vdW-DF2": 0.77, "optB88-vdW": 0.86}, "log10_rate_constant_per_second": {"r²SCAN+rVV10": [6.1, 8.1, 9.3, 10.2], "rev-vdW-DF2": [6.9, 8.7, 9.8, 10.7], "optB88-vdW": [5.8, 7.8, 9.1, 10.0], "spread": [1.1, 0.9, 0.7, 0.7]}}, "log10_share_of_sites_taken_if_it_did_not_react": {"r²SCAN+rVV10": [-1.9, -3.9, -5.2, -6.1], "rev-vdW-DF2": [-2.7, -4.5, -5.7, -6.6], "optB88-vdW": [-1.6, -3.6, -5.0, -5.9], "spread": [1.1, 0.9, 0.7, 0.7]}}, "reactions": [{"equation": "Mo(C₆H₆)₂ → C₁₂H₁₁Mo* + H*, by C–H scission", "vibrations": "calculated", "over_its_transition_state_from_the_bound_molecule": {"log10_prefactor_per_second_at_250_C": 12.9, "arrhenius_activation_energy_eV_at_250_C": {"r²SCAN+rVV10": 1.52, "rev-vdW-DF2": 1.42, "optB88-vdW": 1.39}, "log10_rate_constant_per_second": {"r²SCAN+rVV10": [-5.3, -1.8, 0.5, 2.3], "rev-vdW-DF2": [-4.0, -0.8, 1.4, 3.0], "optB88-vdW": [-3.7, -0.6, 1.6, 3.2], "spread": [1.6, 1.2, 1.1, 0.9]}}, "log10_reverse_rate_constant_per_second": {"r²SCAN+rVV10": [-32.7, -23.8, -17.8, -13.4], "rev-vdW-DF2": [-30.3, -21.9, -16.2, -12.0], "optB88-vdW": [-30.3, -21.9, -16.2, -12.0], "spread": [2.4, 1.9, 1.6, 1.4]}, "log10_chance_that_a_colliding_molecule_reacts_before_it_leaves": {"r²SCAN+rVV10": [-11.4, -9.9, -8.8, -8.0], "rev-vdW-DF2": [-10.9, -9.5, -8.4, -7.7], "optB88-vdW": [-9.5, -8.3, -7.5, -6.9], "spread": [1.9, 1.6, 1.3, 1.1]}, "log10_rate_per_site_per_second": {"r²SCAN+rVV10": [-7.2, -5.7, -4.7, -3.9], "rev-vdW-DF2": [-6.7, -5.3, -4.3, -3.6], "optB88-vdW": [-5.3, -4.2, -3.4, -2.8], "spread": [1.9, 1.5, 1.3, 1.1]}}]}, "notes_on_the_results": {"doubts": ["This four-layer slab takes a slight (2×1) distortion, which is calculated and not a measured one.", "The lowest pose, at -2.43 eV in r²SCAN+rVV10, has one of the molecule's own bonds open. It isn't taken as the bound molecule, as a reaction's path opens such a bond on its way. That can be easy, and a molecule that settles in that pose is held more firmly, and may face higher barriers, than is given.", "The relaxation of the free molecule ran out of steps, with a largest force of 0.07 eV/Å."]}, "run_times": ["placing of the adsorbate's starts, by geometry alone: 6 s on 4 vCPUs (Intel Xeon).", "relaxations with a learned potential, and not DFT, 2 runs (121 atoms): 1 to 36 s each on one shared H100.", "anneals by molecular dynamics, and relaxations with a learned potential, and not DFT, 2 runs (121 atoms): 29 to 82 s each on one shared H100.", "search for poses with the learned potential PET-MAD-S 1.6.0 and D3 (121 atoms): 815 s on 16 vCPUs (Intel Xeon).", "r²SCAN+rVV10 relaxation, with the learned potential PET-MAD choosing the steps, 10 runs (96 to 121 atoms): 149 to 1,924 s each on 16 vCPUs (AMD EPYC, Intel Xeon).", "r²SCAN+rVV10 single point, with a search for lower electronic states, 12 runs (96 to 121 atoms): 641 to 3,526 s each on 16 vCPUs (AMD EPYC, Intel Xeon).", "r²SCAN+rVV10 relaxation of a molecule in the DFT code, with the learned potential PET-MAD choosing the steps, 2 runs (25 atoms): 239 to 313 s each on 8 vCPUs (AMD EPYC).", "r²SCAN+rVV10 single point of a molecule in the DFT code, with a search for lower electronic states (25 atoms): 44 s on 8 vCPUs (AMD EPYC).", "search for the step's paths with the learned potential PET-MAD and D3(BJ), 2 runs (121 atoms): 2,634 to 7,542 s each on 32 vCPUs (AMD EPYC).", "r²SCAN+rVV10 search for saddles and their ends in the DFT code, with the learned potential PET-MAD choosing the steps, 2 runs (121 atoms): 3,461 to 12,157 s each on 32 vCPUs (Intel Xeon).", "r²SCAN+rVV10 search for saddles and their ends in the DFT code, with the learned potential PET-MAD choosing the steps, 4 runs (121 atoms): 6,062 to 17,318 s each on 16 vCPUs (AMD EPYC, Intel Xeon).", "rev-vdW-DF2 single point of a molecule in the DFT code, with a search for lower electronic states (25 atoms): 20 s on 8 vCPUs (AMD EPYC).", "optB88-vdW single point of a molecule in the DFT code, with a search for lower electronic states (25 atoms): 20 s on 8 vCPUs (AMD EPYC).", "RPBE single point of a molecule in the DFT code, with a search for lower electronic states (25 atoms): 12 s on 8 vCPUs (AMD EPYC).", "rev-vdW-DF2 single point, with a search for lower electronic states, 3 runs (96 to 121 atoms): 279 to 1,775 s each on 16 vCPUs (AMD EPYC, Intel Xeon).", "optB88-vdW single point, with a search for lower electronic states, 3 runs (96 to 121 atoms): 262 to 1,223 s each on 16 vCPUs (AMD EPYC, Intel Xeon).", "RPBE single point, with a search for lower electronic states, 3 runs (96 to 121 atoms): 260 to 949 s each on 16 vCPUs (AMD EPYC, Intel Xeon).", "rev-vdW-DF2 single points on 5 structures in the DFT code, with a search for lower electronic states (121 atoms): 2,139 s on 16 vCPUs (AMD EPYC).", "optB88-vdW single points on 5 structures in the DFT code, with a search for lower electronic states (121 atoms): 2,167 s on 16 vCPUs (AMD EPYC).", "RPBE single points on 5 structures in the DFT code, with a search for lower electronic states (121 atoms): 2,133 s on 16 vCPUs (AMD EPYC).", "r²SCAN+rVV10 force constants by finite differences in the DFT code, 23 runs (96 to 121 atoms): 1,063 to 5,266 s each on 16 vCPUs (AMD EPYC, Intel Xeon).", "r²SCAN+rVV10 force constants by finite differences in the DFT code (25 atoms): 1,210 s on 8 vCPUs (Intel Xeon)."]}